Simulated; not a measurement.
{"material": "amorphous HfSiO₄", "defect": "Sb in place of Hf", "method": "These results are calculated by density functional theory, in the hybrid HSE06 unless a key names another functional. The film is modelled by 6 periodic cells, with no surface, which were chosen from 8 for a low energy, a wide gap and few dangling bonds. First the learned potential PET-MAD-S 1.6 quenched them from the melt at about 70 K/ps, with springs to keep hot anions from pairing. r²SCAN then aged each by keeping whichever of over 100 local disturbances lowered it, and r²SCAN+rVV10 relaxed it to zero stress. Plain r²SCAN then relaxed its atoms once more. Each site is a random Hf atom of a cell. The film only relaxes about the defect, and isn't melted or annealed with it, so an impurity that was there during growth may be bonded otherwise. Our plane-wave PAW DFT code relaxed each charge at fixed volume and spin, first in r²SCAN (500 eV) from distorted starts and from the neighbouring charges' structures, and then in HSE06 (450 eV) from the best of those, at Γ. Spin–orbit coupling and zero-point motion are left out. Charged cells have Kumagai and Oba's correction, and vertical levels that of Gake et al., both in our own code, with the film's dielectric constants from perturbation theory in r²SCAN, at Γ in one to three of its cells.", "known_error": "In our tests, mostly on vacancies, H and main-group guests in oxides and nitrides, a site's thermodynamic level in HSE06 moved by 0.05 eV in VASP at the same structures (root mean square), by 0.2 in a cell four times as large, and by 0.2 with 60% more starts, which moved a mean of six sites by 0.1. Most hardly moved, and a few by 1 eV or more. Those starts moved HSE06's vertical levels by 0.4 eV, and formation energies in both HSE06 and r²SCAN by 0.2, apart from two sites in Si₃N₄. Where we compared them, HSE06's gaps of such cells lay from about 1.5 eV under measured ones (SiO₂ and AlN) to about 1 over (Nb₂O₅), so whether a level near an edge is in a real film's gap isn't settled.", "check_against_measurements": "In HSE06, eleven vertical levels in amorphous oxides were 0.9 eV from measured absorption, photoemission and detrapping energies (root mean square), which misses our bar of 0.6, though an absorption also has the attraction that these leave out. The error in a change was 1.2 eV, against 2.1 for predicting none. HSE06's thermodynamic levels in two silicate glasses failed against redox potentials in melts: under 80% of pairs were in order, and changes were worse than predicting none. A melt compensates each charge and these cells don't, and the errors follow the defect's charge, by about 1 eV for each unit.", "definitions": "A level is the Fermi level at which two relaxed charges are equal in energy, whatever barrier lies between them. A vertical level keeps the atoms of its first charge, and has no attraction between electron and hole. Each method's edges are its own highest filled and lowest empty levels of the same cell with nothing added. They can be tail states, and they and the film's own traps can lie on the miscoordinated atoms that a fast quench leaves. U is the level at which a charge gains an electron less that at which it loses one. It is given only at sites where every carrier is on or beside the defect, and the spin on the Sb changes in both steps with no bond between anions made or broken, so its mean needn't be the difference of the mean levels. A carrier counts as spread if under about half of it lies in a sphere of 15 atoms' volume. So small a cell can't hold a shallow, hydrogen-like state. A state with no unpaired electron is spin-restricted. Each method has its own state of each charge, which is the lowest that it found, except that one with a spread carrier has to be 0.7 eV lower to count, and one with a carrier trapped elsewhere 0.5 eV. Charges that weren't tried can be lower, as the film itself can trap further carriers. A bond is any contact within 0.45 Å of the covalent radii's sum that no third atom bridges at over 80°. Formation energies have the Fermi level at the method's own valence edge, and exchange atoms with rhombohedral Sb and hcp Hf. They leave out what the glass itself gained, where undoing the defect shows a gain. If the Sb held all the change, its formal valence would be the charge plus 4.", "charges_tried": ["+1", "0", "−1"], "sites": 6, "levels": [{"charges": "+1/0", "above_valence_edge_in_hse06_ev": {"mean": 2.85, "standard_deviation": 0.25, "sites": 6}, "below_conduction_edge_in_hse06_ev": {"mean": 3.09, "standard_deviation": 0.27, "sites": 6}, "above_valence_edge_by_site_in_hse06_ev": [3.05, 2.51, 3.02, 3.12, 2.6, 2.81], "above_valence_edge_in_r2scan_ev": {"mean": 1.98, "standard_deviation": 0.25, "sites": 6}}, {"charges": "0/−1", "above_valence_edge_in_hse06_ev": {"mean": 2.13, "standard_deviation": 0.29, "sites": 6}, "below_conduction_edge_in_hse06_ev": {"mean": 3.81, "standard_deviation": 0.29, "sites": 6}, "above_valence_edge_by_site_in_hse06_ev": [2.19, 1.99, 2.42, 2.2, 1.62, 2.35], "above_valence_edge_in_r2scan_ev": {"mean": 1.4, "standard_deviation": 0.29, "sites": 6}}, {"charges": "+1/−1", "above_valence_edge_in_hse06_ev": {"mean": 2.49, "standard_deviation": 0.25, "sites": 6}, "below_conduction_edge_in_hse06_ev": {"mean": 3.45, "standard_deviation": 0.26, "sites": 6}, "above_valence_edge_by_site_in_hse06_ev": [2.62, 2.25, 2.72, 2.66, 2.11, 2.58], "above_valence_edge_in_r2scan_ev": {"mean": 1.69, "standard_deviation": 0.25, "sites": 6}}], "vertical_levels": [{"from_charge": "+1", "to_charge": "0", "above_valence_edge_in_hse06_ev": {"mean": 4.63, "standard_deviation": 0.26, "sites": 6}, "below_conduction_edge_in_hse06_ev": {"mean": 1.31, "standard_deviation": 0.28, "sites": 6}, "above_valence_edge_by_site_in_hse06_ev": [4.81, 4.18, 4.91, 4.66, 4.53, 4.72]}, {"from_charge": "0", "to_charge": "+1", "above_valence_edge_in_hse06_ev": {"mean": 1.0, "standard_deviation": 0.29, "sites": 6}, "below_conduction_edge_in_hse06_ev": {"mean": 4.94, "standard_deviation": 0.29, "sites": 6}, "above_valence_edge_by_site_in_hse06_ev": [0.78, 0.95, 1.07, 1.51, 0.66, 1.04]}, {"from_charge": "0", "to_charge": "−1", "above_valence_edge_in_hse06_ev": {"mean": 3.78, "standard_deviation": 0.27, "sites": 6}, "below_conduction_edge_in_hse06_ev": {"mean": 2.16, "standard_deviation": 0.27, "sites": 6}, "above_valence_edge_by_site_in_hse06_ev": [3.76, 3.52, 4.08, 3.94, 3.42, 3.98]}, {"from_charge": "−1", "to_charge": "0", "above_valence_edge_in_hse06_ev": {"mean": 0.75, "standard_deviation": 0.23, "sites": 6}, "below_conduction_edge_in_hse06_ev": {"mean": 5.19, "standard_deviation": 0.25, "sites": 6}, "above_valence_edge_by_site_in_hse06_ev": [0.86, 0.67, 0.99, 0.54, 0.43, 0.98]}], "u_by_charge_in_hse06_ev": {"0": {"mean": -0.72, "standard_deviation": 0.22, "sites": 6}}, "states_in_hse06": [{"charge": "+1", "sites_where_it_is_the_lowest_of_the_charges_tried_somewhere_in_the_gap": 6, "sites_by_unpaired_electrons": {"0": 6}, "bonds_of_the_added_Sb": {"O": {"mean_number": 6.0, "mean_length_angstrom": 2.03}}, "formation_energy_in_r2scan_ev": {"mean": 6.04, "standard_deviation": 0.45, "sites": 6}}, {"charge": "0", "sites_by_where_its_carriers_lie": {"on or beside the defect": 6}, "sites_where_it_is_the_lowest_of_the_charges_tried_somewhere_in_the_gap": 0, "sites_by_unpaired_electrons": {"1": 6}, "sites_by_element_with_most_spin": {"Sb": 6}, "spin_on_the_added_Sb_where_the_state_has_unpaired_electrons": {"mean": 0.34, "standard_deviation": 0.02, "sites": 6}, "bonds_of_the_added_Sb": {"O": {"mean_number": 5.3, "mean_length_angstrom": 2.13}}, "formation_energy_in_r2scan_ev": {"mean": 8.02, "standard_deviation": 0.36, "sites": 6}}, {"charge": "−1", "sites_by_where_its_carriers_lie": {"on or beside the defect": 6}, "sites_where_it_is_the_lowest_of_the_charges_tried_somewhere_in_the_gap": 6, "sites_by_unpaired_electrons": {"0": 6}, "bonds_of_the_added_Sb": {"O": {"mean_number": 3.7, "mean_length_angstrom": 2.11}}, "formation_energy_in_r2scan_ev": {"mean": 9.42, "standard_deviation": 0.39, "sites": 6}}], "film": {"cells": 6, "atoms_in_a_cell": {"Hf": 18, "O": 72, "Si": 18}, "atoms_of_all_its_cells_by_number_of_bonds_in_r2scan": {"Hf": {"5": 20, "6": 59, "7": 25, "8": 4}, "O": {"2": 219, "3": 196, "4": 17}, "Si": {"4": 107, "5": 1}}, "density_in_r2scan_rvv10_g_per_cm3": 5.42, "static_dielectric_constant_in_r2scan": 9.19, "electronic_dielectric_constant_in_r2scan": 3.09, "gap_in_hse06_ev": 5.94, "gap_in_r2scan_ev": 4.77, "cells_found_to_trap_one_hole_stably_with_nothing_added_in_hse06": "6 of 6", "level_of_that_hole_above_valence_edge_in_hse06_ev": {"mean": 0.82, "standard_deviation": 0.19, "sites": 6}, "cells_found_to_trap_one_electron_stably_with_nothing_added_in_hse06": "6 of 6", "level_of_that_electron_above_valence_edge_in_hse06_ev": {"mean": 5.36, "standard_deviation": 0.13, "sites": 6}}, "run_times": ["a batch of r²SCAN relaxations in our DFT code, 71 runs (108 atoms): 13 to 682 s each on 16 vCPUs (AMD EPYC).", "a batch of HSE06 relaxations in our DFT code, 30 runs (108 atoms): 52 to 441 s each on 16 vCPUs (AMD EPYC).", "a batch of HSE06 single points in our DFT code, 6 runs (108 atoms): 254 to 363 s each on 16 vCPUs (AMD EPYC)."]}